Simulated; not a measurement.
{"formula": "Bi14Mo5O36", "space_group": "C2", "property": "point defect", "of": {"defect": "interstitial H"}, "method": {"name": "HSE06 supercell at one k-point, with the atoms held where r²SCAN left them after a search in PBEsol, and corrected for its size", "program": "VASP 6.6.1, with our DFT code for the band gap and the permittivities, and pydefect 0.10.1 for the correction", "known_error": "This sort of defect wasn't checked systematically, but donors' levels deeper than 0.1 eV were 0.3 eV from measured ones on average, and anion vacancies' 0.5 eV."}, "notes": ["Charges from +1 to −3 were calculated, in a supercell of 110 atoms whose images lie 10.4 Å apart. There, at one mean-value k-point, away from Γ, VASP relaxed 18 defect structures with PBEsol, and then, with r²SCAN, the best at each charge that the defect held. A relaxation stops, often at its first step in the second functional, once it is predicted to gain under 4 meV more in the first or 8 meV in the second, and that gain is counted. One that runs out of steps may have up to 50 meV left. The size correction (after Kumagai and Oba) uses a static permittivity of 28 to 43 by axis.", "The study in r²SCAN has these doubts. A charge more negative than −1 would be unusual for this defect, and isn't counted. Its last electrons may be trapped on the host's atoms beside it. Whether a charge more negative than −1 is stable isn't known, since that turns on an energy that this method can't give. The hybrid ran only on its structures, so a level beside a charge of −2 isn't settled here either.", "Only its likeliest places were calculated, so a lower one may have been missed. Only the nearest neighbours are listed, so longer bonds may be left out."], "caution": "Some of these results are doubtful; see the notes after them.", "structure": {"cell": {"a": 34.482, "b": 5.665, "c": 8.664, "beta": 99.48}, "sites": [["Bi", "4c", 0.0263, 0, 0.327], ["Bi", "4c", 0.0518, 0.5, 0.6067], ["Bi", "4c", 0.1049, 0.4772, 0.2676], ["Bi", "4c", 0.1301, 0.9735, 0.557], ["Bi", "4c", 0.1805, 0.0077, 0.2252], ["Bi", "4c", 0.2101, 0.5616, 0.5322], ["Bi", "4c", 0.2414, 0.0032, 0.8111], ["Mo", "2a", 0, 0.4906, 0], ["Mo", "4c", 0.0813, 0.9862, 0.94], ["Mo", "4c", 0.1611, 0.5157, 0.9007], ["O", "2b", 0, 0.2136, 0.5], ["O", "2b", 0, 0.7106, 0.5], ["O", "4c", 0.0137, 0.3199, 0.8451], ["O", "4c", 0.0393, 0.6707, 0.0896], ["O", "4c", 0.0451, 0.8552, 0.7942], ["O", "4c", 0.0683, 0.1389, 0.1049], ["O", "4c", 0.0733, 0.2666, 0.4287], ["O", "4c", 0.0764, 0.7555, 0.4466], ["O", "4c", 0.1052, 0.1895, 0.8351], ["O", "4c", 0.1181, 0.7768, 0.0165], ["O", "4c", 0.1282, 0.6139, 0.7291], ["O", "4c", 0.1497, 0.2128, 0.3777], ["O", "4c", 0.1525, 0.7272, 0.3924], ["O", "4c", 0.1559, 0.3711, 0.0839], ["O", "4c", 0.1918, 0.3157, 0.819], ["O", "4c", 0.195, 0.7467, 0.9577], ["O", "4c", 0.198, 0.9095, 0.6251], ["O", "4c", 0.2317, 0.7313, 0.3422], ["O", "4c", 0.2329, 0.2142, 0.3064]], "relaxed_in": "r²SCAN", "starting_structure": "a calculated one from the Materials Project"}, "values": {"host_band_gap_eV": 3.64, "stable_charges": [1, 0, -1], "further_charges_may_be_stable": true, "transition_levels": [{"charges": "+1/0", "above_valence_band_eV": 2.8, "below_conduction_band_eV": 0.84}, {"charges": "0/-1", "above_valence_band_eV": 3.17, "below_conduction_band_eV": 0.46}]}, "ground_state": {"method": "r²SCAN", "program": "our DFT code", "energy_above_hull_meV_per_atom": 1, "magnetic_order": "none"}, "notes_on_the_results": {"notes": ["VASP then ran HSE06 on four of the defect's structures and on the perfect cell, with the atoms held. Those are the states that were stable in r²SCAN or might become so, and the hybrid hasn't tested any other charge. The valence-band top is the perfect cell's highest level, moved by r²SCAN's step from its k-point to the true top, and the gap of 3.6 eV is HSE06's by our DFT code. These values leave out spin–orbit coupling, which narrows the ground state's gap by 0.10 eV.", "As the Fermi level rises through the gap, the defect's charge seems to go from +1 to 0, then −1, then −2. (+1/0) lies 2.80 eV above the valence-band top and 0.84 eV below the conduction-band bottom. (0/−1) lies 3.17 eV above the valence-band top and 0.46 eV below the conduction-band bottom. (−1/−2) isn't settled, and came out 3.19 eV above the valence-band top and 0.45 eV below the conduction-band bottom.", "Counting from the valence-band top, the study from r²SCAN's energies, in the same gap, has (+1/0) at 2.83 eV; (0/−1) at 2.83 eV; (−1/−2) at 3.23 eV. Not all of that study's levels are settled.", "At a charge of +1, it has 1 O at 0.98 Å. At a charge of 0, with one unpaired electron and 79% of the atoms' spin on one Mo, it has 1 O at 0.98 Å. At a charge of −1, it has 3 Bi at 2.12 to 2.58 Å and 1 O at 2.45 Å. At a charge of −2, with one unpaired electron and 78% of the atoms' spin on one Mo, it has 3 Bi at 2.12 to 2.49 Å and 1 O at 2.43 Å.", "In the study in r²SCAN, the last electron at a charge of −1 is bound hardly more deeply, if at all, than one that traps itself in the perfect crystal, which gains 0.77 eV with its self-interaction avoided. So it may belong or pass to the host, and that charge may not be stable. In such a compound of Bi and Mo, HSE06's gap may be too wide as well as too narrow, and the levels' depths err with it.", "The remaining notes are on the crystal's structure and ground state.", "Without spin–orbit coupling, a wide gap in r²SCAN of an oxide of Bi is typically within about 10% of the measured edge of absorption."]}, "run_times": {"this_property": ["Our DFT code, r²SCAN single point (55 atoms, 60 k-points): 52 s on 16 vCPUs (AMD EPYC).", "Our DFT code, HSE06 single point with band energies (55 atoms, 15 k-points, bands at 6 k-points): 11 min on 32 vCPUs (AMD EPYC).", "Our DFT code, r²SCAN single point with band energies (55 atoms, 25 k-points, bands at 4 k-points): 28 s on 16 vCPUs (AMD EPYC).", "Our DFT code, r²SCAN DFPT Γ-point phonons, permittivity and Born charges with their ground state (55 atoms, 25 k-points, further k-points of its own for the field's response): 16 min on 16 vCPUs (AMD EPYC).", "pydefect, finite-size charge corrections, 23 runs: 1 to 4 s each on 4 vCPUs, summing to 58 s.", "Its runs, timed or not, include those on the perfect crystal, and the semilocal search for the defect's structures."]}}